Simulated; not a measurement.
{"formula": "RbSm2CuS4", "space_group": "Cmcm", "property": "lattice thermal conductivity", "of": {"temperature_K": 300}, "method": {"name": "the phonons' Boltzmann equation with three-phonon, four-phonon and isotope scattering, and wave-like tunnelling between branches, on forces from r²SCAN", "program": "Our DFT code, phono3py 4.13 and FourPhonon 1.3, with our own scripts for the force constants", "known_error": "In our test of r²SCAN near 300 K on 44 crystals that are bonded in three dimensions, it lay typically 13% above single crystals' measured values and 50% above polycrystals', and one in ten was off by a factor of 2."}, "notes": ["The conductivity is a mean over directions, for the perfect lattice as it is at 0 K, whether or not that survives to this temperature.", "The force constants were fitted to the forces in 86 randomly displaced supercells, with Born charges found by perturbation theory in our DFT code with r²SCAN.", "The strongest bonds set the cubic forces' share, which says little of a loosely held atom.", "The carriers' medians are weighted by the heat that each mode carries, and that of the free path needn't be the product of the other two. These medians follow whichever modes still carry the heat, so more scattering can raise them.", "Branches are counted from the lowest at each wavevector.", "The phonons' mesh has 650 wavevectors, and a listed mode's share of the heat is that of all its equivalent wavevectors together. The modes nearest Γ also stand for the longer waves that the mesh misses, so their shares, and those of the lowest frequencies, depend on the mesh.", "Tunnelling between branches is in the conductivity, and is left out of the shares of the heat and of the medians.", "The 4f levels of Sm, which scatter phonons and hold heat in a real crystal, are left out.", "An element's sites are numbered in the order in which the structure lists them.", "Wavevectors q are in the reciprocal axes of the conventional cell.", "Our tests of these vibrations against measurement had no crystal with a partly filled 4f shell in the core.", "The remaining notes are on the crystal's structure and ground state.", "Sm is calculated as trivalent, with its 4f electrons held in the core, so their moment and levels are left out. Its PAW file is pslibrary's, regenerated with an added f projector that was set by agreement with VASP.", "Sm's empty 4f level may really lie below the conduction band, and narrow the gap.", "r²SCAN puts Cu's and Ag's filled d levels too high, so such a compound's gap is typically 0.6 to 1.1 eV too narrow, and can close."], "structure": {"cell": {"a": 4.04, "b": 13.947, "c": 13.92}, "sites": [["Rb", "4c", 0, 0.1059, 0.25], ["Sm", "8f", 0, 0.3654, 0.0615], ["Cu", "4c", 0, 0.8346, 0.25], ["S", "4a", 0, 0, 0], ["S", "4c", 0, 0.4236, 0.25], ["S", "8f", 0, 0.2605, 0.6118]], "relaxed_in": "r²SCAN", "starting_structure": "a measured one from the Crystallography Open Database"}, "values": {"conductivity_W_per_m_K": 2.7, "conductivity_by_axis_W_per_m_K": {"a": 3.8, "b": 2.1, "c": 2.2}, "isotopically_pure_conductivity_W_per_m_K": 2.7, "conductivity_in_100_nm_grains_W_per_m_K": 1.9, "conductivity_by_axis_within_one_100_nm_grain_W_per_m_K": {"a": 2.8, "b": 1.3, "c": 1.5}, "frequency_below_which_heat_is_carried_in_100_nm_grains_cm-1": {"50%": 53, "90%": 105}, "percent_of_heat_by_the_lowest_three_branches_in_100_nm_grains": 49, "lattice_thermal_diffusivity_mm2_per_s": 1.7, "isochoric_heat_capacity_MJ_per_m3_K": 1.59, "heat_carriers": {"median_free_path_nm": 35, "median_speed_km_per_s": 2.1, "median_lifetime_ps": 14, "percent_of_heat_capacity_that_carries_half_the_heat": 1.0}, "frequency_below_which_heat_is_carried_cm-1": {"50%": 43, "90%": 92}, "percent_of_heat_by_frequency_cm-1": {"0 to 20": 13, "20 to 40": 32, "40 to 60": 23, "60 to 80": 15, "80 to 100": 10, "100 to 120": 2, "120 to 140": 1, "over 140": 4}, "percent_of_heat_by_branch": {"1": 21, "2": 18, "3": 20, "4": 5, "5": 9, "6": 2, "7 to 48": 24}, "modes_that_carry_the_most_heat": [{"branch": 3, "at": "q = (0, 1/5, 0)", "equivalent_wavevectors": 2, "frequency_cm-1": 20, "speed_km_per_s": 4.1, "lifetime_ps": 98, "percent_of_heat": 3.4}, {"branch": 3, "at": "q = (0, 0, 1/5)", "equivalent_wavevectors": 2, "frequency_cm-1": 22, "speed_km_per_s": 4.4, "lifetime_ps": 63, "percent_of_heat": 2.5}, {"branch": 3, "at": "q = (0, 1/5, 1/5)", "equivalent_wavevectors": 4, "frequency_cm-1": 29, "speed_km_per_s": 4.0, "lifetime_ps": 40, "percent_of_heat": 2.5}, {"branch": 3, "at": "q = (1/13, 0, 0)", "equivalent_wavevectors": 2, "frequency_cm-1": 30, "speed_km_per_s": 4.6, "lifetime_ps": 34, "percent_of_heat": 2.2}, {"branch": 3, "at": "q = (1/13, 0, 1/5)", "equivalent_wavevectors": 4, "frequency_cm-1": 35, "speed_km_per_s": 4.3, "lifetime_ps": 22, "percent_of_heat": 1.9}, {"branch": 1, "at": "q = (0, 1/5, 1/5)", "equivalent_wavevectors": 4, "frequency_cm-1": 15, "speed_km_per_s": 2.2, "lifetime_ps": 94, "percent_of_heat": 1.7}, {"branch": 2, "at": "q = (1/13, 1/5, 1/5)", "equivalent_wavevectors": 8, "frequency_cm-1": 25, "speed_km_per_s": 2.6, "lifetime_ps": 29, "percent_of_heat": 1.5}, {"branch": 1, "at": "q = (1/13, 1/5, 1/5)", "equivalent_wavevectors": 8, "frequency_cm-1": 22, "speed_km_per_s": 2.4, "lifetime_ps": 32, "percent_of_heat": 1.4}], "heat_capacity_weighted_anharmonic_linewidth_percent_of_frequency": 2.1, "cubic_forces_at_classical_thermal_displacements_percent_of_harmonic": 21, "four_phonon_percent_of_heat_carrying_phonons_scattering": 14, "tunnelling_percent_of_conductivity": 6}, "ground_state": {"method": "r²SCAN", "program": "our DFT code", "energy_above_hull_meV_per_atom": 0, "magnetic_order_without_4f_moments": "none"}, "notes_on_the_results": {"notes": ["The conductivity would be 19% higher without four-phonon scattering, and 1% lower in the relaxation-time approximation.", "Our own correction for the longest sound waves, which phono3py's mesh samples poorly, gives 10% of the conductivity.", "The grains' walls are taken to scatter every phonon. The conductivity in grains includes 0.16 W/(m K) of tunnelling, which was calculated again with the walls' scattering added to the modes' widths. The values by axis within one grain include tunnelling.", "Tunnelling isn't calculated again for the mean values without four-phonon scattering and with one isotope of each element, but is held at 0.16 W/(m K).", "By the fitted force constants, the lowest optical mode at Γ is 40 cm⁻¹, moving the atoms mostly along b, with 62% of its kinetic energy on Sm, 22% on S (11% on S1 and 10% on S3) and 13% on Rb; and the lowest mode of the waves that double the cell, at q = (0, 0, 1/2), is 26 cm⁻¹, moving the atoms mostly along b, with 56% of its kinetic energy on Sm, 22% on S (11% on S3) and 13% on Rb. Under 40 cm⁻¹ the fit can be off by tens of cm⁻¹, and can hide a weak instability. A mode can be low because its atoms are heavy, so these shares needn't show which atom is held most loosely.", "A separate calculation of its harmonic spectrum, by frozen waves, found no imaginary mode at its own wavevectors."]}, "run_times": {"this_property": ["Drawing of randomly displaced supercells: 2 s on 4 vCPUs (AMD EPYC).", "Our DFT code, r²SCAN single point, 88 runs: from 13 s (80 atoms, 2 k-points) to 84 s (80 atoms, 16 k-points) on 16 vCPUs, summing to 36 min.", "Our DFT code, r²SCAN single point, 2 runs (48 atoms, 4 k-points): 25 to 30 s each on 4 vCPUs (AMD EPYC).", "Our DFT code, r²SCAN DFPT permittivity and Born charges with their ground state (16 atoms, 80 k-points, 320-point k-mesh for the field's response in a reduced basis): 5.2 min on 16 vCPUs (AMD EPYC).", "phono3py and FourPhonon, phonon Boltzmann transport with three-phonon scattering and randomly sampled four-phonon processes, after a fit of force constants to given forces (16 atoms, 650 three-phonon q-points): 5.1 min on 16 vCPUs (AMD EPYC).", "Together these used 12 vCPU-hours."]}}